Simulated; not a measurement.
{"formula": "BaPb8As6", "space_group": "R-3", "property": "orbital make-up of the electronic states", "method": {"name": "r²SCAN+rVV10, with Löwdin's projections of the states", "program": "our DFT code", "known_error": "In our tests on 61 crystals, our DFT code and VASP agreed within 0.05 eV on a centre and 1 point on a share nine times in ten, but another choice of orbitals often changes a share by 10 to 60% of itself, and typically moves a centre by 0.1 eV, or by 0.3 for an early metal's d and 0.7 for a metal's p."}, "notes": ["Our DFT code projects the states on free atoms' orbitals, made orthogonal by Löwdin's method, and our own script averages over energy, so counts and shares are approximate.", "A shell's centre is the mean energy of the middle 80% of its filled states, over all its element's atoms, and its marks are the means around their 10% and 90% points. Its count includes its share of the bonds, so a formally empty shell has one too.", "Energies are from the Fermi level, and states are counted down to −17 eV. A shell may have gaps between its marks, so its centre is a mean and needn't be a level. Weight in a distant band can pull a mark far out, and the centre too.", "Densities of states are of both spins, and are converged to about 5%, except beside narrow peaks and in dips. Those at the Fermi level are averaged over about 0.1 eV, so beside a steep edge they take in its tail.", "The rest of the states lies in shells that aren't named, such as most elements' outer s, or in no orbital, as between the atoms. Most metals' empty p shells aren't projected on, so their neighbours' counts and shares take in part of that weight.", "The empty d shell of Ba is projected on for the shares, and not for the counts.", "The d shell of Ba is wide enough to take in part of the neighbours' states, so its weight at the Fermi level can be too high.", "These states are calculated without spin–orbit coupling, which would split Ba 5p and Pb 6p."], "caution": "The crystal's structure or ground state is in some doubt; see the notes after the results.", "values": {"filled_shells": {"Ba 5p": {"electrons_per_atom": 5.9, "centre_eV": -13.65, "lower_mark_eV": -13.8, "upper_mark_eV": -12.0}, "Pb 6s": {"electrons_per_atom": 1.8, "centre_eV": -8.21, "lower_mark_eV": -11.2, "upper_mark_eV": -3.3}, "Pb 6p": {"electrons_per_atom": 2.0, "centre_eV": null, "lower_mark_eV": null, "upper_mark_eV": -1.2}, "As 4s": {"electrons_per_atom": 1.7, "centre_eV": -10.58, "lower_mark_eV": -12.4, "upper_mark_eV": -6.8}, "As 4p": {"electrons_per_atom": 3.8, "centre_eV": -2.61, "lower_mark_eV": -6.9, "upper_mark_eV": -1.0}}, "states_at_the_fermi_level_per_eV_per_atom": 0.031, "mean_states_per_eV_per_atom_in_ranges_from_the_fermi_level": {"−1.5 to 0 eV": 0.38, "−0.3 to 0 eV": 0.056, "0 to 0.3 eV": 0.098, "0 to 1.5 eV": 0.4}, "shares_at_the_fermi_level_percent": {"Pb 6p": 45, "As 4p": 27, "Pb 6s": 11, "As 4s": 10, "Ba 5d": 3, "the rest": 5}, "states_at_the_fermi_level_per_eV_per_atom_of_its_element": {"Ba 5d": 0.012, "Pb 6s": 0.006, "Pb 6p": 0.026, "As 4s": 0.008, "As 4p": 0.021}}, "structure": {"cell": {"a": 7.343, "c": 29.228}, "sites": [["Ba", "3a", 0, 0, 0], ["Pb", "6c", 0, 0, 0.3335], ["Pb", "18f", 0.0021, 0.3266, 0.1171], ["As", "18f", 0.0026, 0.3488, 0.9334]], "relaxed_in": "r²SCAN+rVV10", "starting_structure": "a calculated one from the Alexandria database"}, "ground_state": {"method": "r²SCAN+rVV10", "program": "our DFT code", "energy_above_hull_meV_per_atom": 16, "magnetic_order": "none"}, "notes_on_the_results": {"notes": ["Part of Pb 6p lies far down, among the s bands, which pull its lower mark down to −10.3 eV, and can pull its centre too, which comes out at −3.35 eV, so neither is given as a value.", "Within 1.5 eV of the Fermi level the density of states, per eV and atom and averaged over about 0.1 eV, is highest (0.82) at −1.30 eV. Within 1.5 eV of the Fermi level it is lowest (0.026) at −0.05 eV.", "The remaining notes are on the crystal's structure and ground state.", "The ground state's bands, in r²SCAN+rVV10, touch or overlap only slightly, and that functional can close a real gap.", "Spin–orbit coupling takes the ground state's density of states at the Fermi level from 0.03 to 0.09 per eV per atom."]}, "run_times": {"this_property": ["Our DFT code, r²SCAN+rVV10 single point with density of states, 2 runs (15 atoms, 5×5×5 k-mesh, 11×11×11 k-mesh for the density of states): 72 s to 2.0 min each on 16 vCPUs.", "Of these, the runs added for the analysis of the shells (methods run: r²SCAN+rVV10) used 32 vCPU-minutes.", "Of these, the runs added for the analysis of the Fermi level (methods run: r²SCAN+rVV10) used 19 vCPU-minutes.", "A calculation may also rest on runs that weren't added for it."]}}